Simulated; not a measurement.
{"material": "amorphous SiO₂/largely crystalline HfO₂ with an oxide layer of 75% Lu and 25% Ti", "family": "dipole layers between amorphous silica and largely crystalline hafnia", "design": {"dopant": "Lu", "codopant": "Ti", "share": 25}, "added_cations_1e14_per_cm2": {"Lu": 5.44, "Ti": 1.81}, "method": "Learned potentials made this structure. NEP89 quenched the two films, and PET-MAD relaxed them, and then, with every mass set to 25 u, melted the middle of the stack at 5000 K, held it at 3200 K for 4.5 ps, cooled it to 1400 K in 9 ps and then to 100 K, and relaxed it. r²SCAN at 500 eV (PAW, Γ point, dipole correction) then relaxed it for up to 12 steps, towards 0.12 eV/Å. Atoms tagged 0 stayed where the potentials put them, and those tagged 2 moved as one body. The undoped stacks' and crystalline oxides' values were calculated beforehand in the DFT code, with the same PAW files. A threshold shift is the vacuum step of a blank, which is the same stack with a layer of HfO₂, less this stack's.", "check_against_measurements": "This method missed its check: for six elements, differences between mean shifts were 0.32 V off, where 0.25 was allowed and predicting no change gives 0.44. That supports a large change's direction, and not its size. The other quantities are unchecked. No measured shift was compared for Lu. Measured with Ti alone, in other stacks: about +0.25 V for 1 nm of its oxide (Maeng et al., Applied Physics Letters 96, 082905, 2010).", "limits": "There is no silicon channel, gate metal or fixed charge, and the layer was put at the interface by hand. The potentials have no explicit long-range electrostatics. PET-MAD's energies favour large dipoles more than r²SCAN's do, so it probably exaggerates differences between layers. The slab's free faces can set its gap. The melt's height is fixed by an assumed volume for each oxide, which the added thickness mostly repeats.", "note": "This is one small glass. Its step scatters from glass to glass by 0.6 to 1.2 V, depending on the layer, so only the mean of many is a prediction. A state's shares are as the DFT code divides it among the atoms, and another division would give other shares.", "zero_of_the_shifts": "The blank only adds HfO₂ to HfO₂, which should shift nothing, yet its vacuum step lies 0.26 ± 0.05 V from that of the stack with no layer, for an unknown cause. So the zero of these shifts is unsure by about that much, and those from the blank were mostly more negative than the measured ones. This layer's mean shift is negative from the blank and positive from the stack with no layer, so the calculation doesn't show which way it moves a threshold.", "threshold_shift_of_all_cells_V": {"mean": -0.221, "standard_error": 0.071, "cells": 128, "mean_from_the_stack_with_no_layer": 0.044}, "r2SCAN": {"vacuum_step_hafnia_less_silica_eV": -2.103, "slab_gap_eV": 2.709, "highest_filled_state_shares": {"Si": 0.03, "O": 0.94, "Hf": 0.0, "Ti": 0.0, "Lu": 0.02}, "lowest_empty_state_shares": {"Si": 0.0, "O": 0.21, "Hf": 0.04, "Ti": 0.75, "Lu": 0.0}, "threshold_shift_V": -0.201, "largest_force_left_eV_per_angstrom": 0.128, "dopants": {"Lu": {"effective_coordination_number": 5.19, "oxygen_bond_angstrom": 2.219, "share_of_its_oxygens_on_Si": 0.64, "share_of_its_oxygens_on_Hf": 0.52}, "Ti": {"effective_coordination_number": 4.19, "oxygen_bond_angstrom": 1.877, "share_of_its_oxygens_on_Si": 0.5, "share_of_its_oxygens_on_Hf": 0.5}}, "Si_O_Si_bridges": 34, "oxygens_on_one_Si": 29, "O_O_bonds": 0}, "structure_from_the_learned_potentials": {"cell_angstrom": [10.5, 10.5, 29.0], "elements": "Si O Si Si Si O O Si O O Si O O O O O Si O Si O O O O Si O Si Si O O O O Si O O O Si Si Si O O O Si Si Si Si O Si O O O O O O Si O O Si O O O O O O O O O Si O O Si O O Hf Hf O O O O Hf O Hf O O O O O O O Hf O O O O Hf Hf O O O Hf Hf O O Hf Hf O O O Hf O O O O O O O Hf Hf O Hf O O O O O O O O Hf O Hf O Hf Hf O O Hf O Hf O Hf O Hf Hf O O O Ti O Lu O O Lu O O Lu Lu O Ti O Lu O O Lu O O", "tags": "000101000001100001110101011000110100001110110110101011000011010011101011212221211122111211212222122122212211221122212211112211121211211221221111111111111111111111111", "positions_angstrom": [[4.517, 4.554, 6.144], [3.075, 4.313, 6.838], [4.161, 9.939, 6.162], [4.207, 0.349, 14.417], [8.043, 7.101, 6.227], [4.193, 0.56, 10.212], [4.951, 3.144, 5.488], [3.866, 0.668, 8.642], [1.1, 3.578, 8.505], [8.564, 9.489, 8.593], [5.426, 1.963, 6.505], [7.807, 7.505, 10.372], [9.486, 6.758, 17.299], [9.339, 2.092, 8.233], [1.422, 2.11, 6.397], [8.844, 5.83, 5.631], [1.598, 0.598, 6.978], [6.607, 3.753, 13.899], [5.947, 2.373, 13.255], [8.354, 0.488, 18.054], [9.036, 8.365, 6.289], [0.758, 6.417, 14.344], [6.899, 2.22, 7.071], [6.505, 6.684, 10.909], [2.257, 0.732, 8.456], [1.876, 7.928, 10.992], [7.813, 9.11, 10.007], [7.51, 6.721, 7.725], [4.508, 1.939, 7.859], [8.569, 0.456, 6.336], [4.309, 10.085, 12.976], [10.024, 9.277, 11.875], [5.689, 4.797, 7.251], [1.888, 8.231, 15.52], [2.621, 10.382, 5.942], [6.006, 6.187, 8.024], [9.541, 4.578, 6.346], [8.461, 1.982, 6.852], [0.179, 0.028, 12.62], [0.527, 8.788, 10.691], [1.618, 6.439, 10.507], [9.264, 9.726, 7.126], [2.075, 7.476, 14.099], [9.752, 6.532, 13.502], [1.624, 3.633, 6.952], [3.227, 4.859, 12.189], [3.196, 3.542, 13.135], [5.227, 0.574, 5.69], [2.853, 1.191, 14.749], [0.638, 4.596, 6.087], [9.876, 5.34, 12.438], [5.017, 7.252, 7.303], [3.464, 4.063, 14.635], [7.508, 9.57, 19.061], [9.304, 4.631, 7.98], [4.519, 5.859, 5.154], [5.155, 7.275, 5.676], [0.322, 10.137, 7.17], [4.66, 9.904, 15.722], [8.674, 9.81, 11.181], [6.736, 7.377, 5.292], [6.018, 2.039, 18.028], [4.384, 8.617, 5.255], [4.37, 9.854, 7.801], [6.263, 9.523, 10.181], [9.871, 3.583, 10.436], [3.776, 3.878, 18.962], [8.979, 3.137, 5.83], [9.649, 8.027, 12.913], [10.008, 3.449, 8.865], [6.889, 1.996, 12.04], [5.454, 7.486, 11.866], [3.768, 2.94, 22.326], [1.953, 6.694, 19.709], [9.011, 1.529, 21.841], [3.77, 1.568, 23.801], [2.021, 4.058, 22.024], [0.35, 2.79, 20.211], [0.269, 2.944, 22.322], [7.517, 5.648, 19.404], [5.392, 1.038, 19.675], [2.238, 7.151, 17.778], [5.516, 1.53, 21.84], [3.766, 6.828, 23.772], [1.222, 2.062, 17.904], [0.355, 7.877, 20.173], [7.392, 9.091, 16.036], [2.023, 9.315, 22.012], [5.651, 6.743, 19.584], [5.159, 4.758, 19.102], [7.268, 4.388, 23.845], [5.651, 1.281, 14.535], [3.765, 4.386, 23.846], [0.272, 8.198, 22.292], [5.516, 5.536, 23.41], [9.017, 4.055, 22.03], [3.578, 0.222, 19.504], [3.774, 9.624, 23.83], [9.021, 0.274, 23.418], [1.832, 1.178, 19.711], [5.516, 4.056, 22.034], [0.27, 4.388, 23.839], [7.271, 8.195, 22.297], [0.773, 6.647, 16.536], [0.268, 6.828, 23.764], [5.514, 6.783, 21.818], [7.404, 4.824, 16.717], [9.093, 6.987, 19.502], [5.526, 9.313, 22.015], [2.021, 6.788, 21.814], [1.049, 4.704, 16.966], [3.853, 2.692, 20.109], [7.266, 1.57, 23.802], [0.273, 9.626, 23.83], [0.27, 1.569, 23.792], [8.992, 1.514, 19.79], [3.772, 8.196, 22.294], [7.266, 6.828, 23.773], [7.046, 3.869, 18.42], [0.051, 5.479, 19.409], [7.369, 0.184, 20.274], [3.521, 6.835, 14.343], [9.012, 6.784, 21.815], [7.275, 9.625, 23.836], [9.174, 3.11, 18.26], [2.441, 4.72, 19.34], [9.329, 2.687, 13.336], [2.02, 5.536, 23.403], [6.052, 9.92, 18.331], [7.266, 2.942, 22.327], [0.122, 0.265, 19.626], [6.628, 0.346, 16.458], [9.018, 5.536, 23.405], [5.78, 7.214, 17.65], [7.095, 8.143, 20.136], [5.523, 0.274, 23.419], [2.024, 1.532, 21.839], [7.446, 7.047, 16.259], [9.021, 9.313, 22.013], [2.024, 0.274, 23.416], [7.33, 2.8, 20.202], [9.888, 1.275, 16.76], [0.387, 1.544, 13.805], [1.936, 8.062, 12.647], [1.687, 2.93, 12.874], [6.892, 5.402, 11.831], [0.412, 3.911, 18.591], [3.266, 8.594, 10.512], [1.136, 4.676, 11.376], [8.691, 8.65, 18.492], [8.046, 1.74, 15.895], [5.16, 5.8, 13.337], [5.928, 6.843, 15.053], [4.429, 2.581, 12.703], [2.347, 2.973, 16.044], [4.215, 7.841, 16.161], [0.052, 2.796, 15.569], [4.673, 9.548, 11.177], [3.807, 7.497, 20.068], [8.445, 3.728, 15.112], [5.757, 6.068, 9.589], [3.71, 3.28, 17.514], [8.193, 3.637, 11.84], [0.064, 0.217, 15.374], [8.71, 6.154, 14.69]]}, "structure_after_r2SCAN": {"cell_angstrom": [10.5, 10.5, 29.0], "elements": "Si O Si Si Si O O Si O O Si O O O O O Si O Si O O O O Si O Si Si O O O O Si O O O Si Si Si O O O Si Si Si Si O Si O O O O O O Si O O Si O O O O O O O O O Si O O Si O O Hf Hf O O O O Hf O Hf O O O O O O O Hf O O O O Hf Hf O O O Hf Hf O O Hf Hf O O O Hf O O O O O O O Hf Hf O Hf O O O O O O O O Hf O Hf O Hf Hf O O Hf O Hf O Hf O Hf Hf O O O Ti O Lu O O Lu O O Lu Lu O Ti O Lu O O Lu O O", "tags": "000101000001100001110101011000110100001110110110101011000011010011101011212221211122111211212222122122212211221122212211112211121211211221221111111111111111111111111", "positions_angstrom": [[4.517, 4.554, 6.144], [3.075, 4.313, 6.838], [4.161, 9.939, 6.162], [4.632, 0.456, 14.407], [8.043, 7.101, 6.227], [4.246, 0.613, 10.208], [4.951, 3.144, 5.488], [3.866, 0.668, 8.642], [1.1, 3.578, 8.505], [8.564, 9.489, 8.593], [5.426, 1.963, 6.505], [7.882, 7.56, 10.366], [9.958, 7.086, 17.175], [9.339, 2.092, 8.233], [1.422, 2.11, 6.397], [8.844, 5.83, 5.631], [1.598, 0.598, 6.978], [6.924, 3.838, 13.932], [6.311, 2.493, 13.179], [9.303, 0.878, 18.216], [9.036, 8.365, 6.289], [1.105, 6.572, 14.412], [6.899, 2.22, 7.071], [6.573, 6.756, 10.894], [2.257, 0.732, 8.456], [2.129, 7.956, 10.887], [7.942, 9.163, 10.054], [7.51, 6.721, 7.725], [4.508, 1.939, 7.859], [8.569, 0.456, 6.336], [4.532, 10.156, 13.004], [10.292, 9.378, 11.844], [5.689, 4.797, 7.251], [2.239, 8.488, 15.412], [2.621, 10.382, 5.942], [6.006, 6.187, 8.024], [9.541, 4.578, 6.346], [8.461, 1.982, 6.852], [0.404, 0.182, 12.543], [0.799, 8.87, 10.68], [1.85, 6.512, 10.288], [9.264, 9.726, 7.126], [2.426, 7.604, 14.065], [10.179, 6.631, 13.456], [1.624, 3.633, 6.952], [3.499, 4.909, 12.001], [3.534, 3.627, 12.977], [5.227, 0.574, 5.69], [3.412, 1.388, 14.883], [0.638, 4.596, 6.087], [10.347, 5.488, 12.348], [5.017, 7.252, 7.303], [3.873, 4.231, 14.446], [8.371, 10.061, 19.025], [9.304, 4.631, 7.98], [4.519, 5.859, 5.154], [5.155, 7.275, 5.676], [0.322, 10.137, 7.17], [5.184, 10.003, 15.678], [8.896, 9.816, 11.178], [6.736, 7.377, 5.292], [6.648, 2.603, 18.22], [4.384, 8.617, 5.255], [4.37, 9.854, 7.801], [6.427, 9.674, 10.278], [10.009, 3.631, 10.431], [4.485, 4.29, 18.958], [8.979, 3.137, 5.83], [10.004, 8.144, 12.923], [10.008, 3.449, 8.865], [7.252, 2.194, 11.946], [5.578, 7.57, 11.886], [4.564, 3.378, 22.336], [2.74, 7.137, 19.686], [9.808, 1.968, 21.85], [4.566, 2.006, 23.81], [2.817, 4.496, 22.034], [1.145, 3.26, 20.181], [1.066, 3.382, 22.331], [8.226, 6.093, 19.454], [6.174, 1.45, 19.715], [2.915, 7.483, 17.693], [6.313, 1.968, 21.85], [4.562, 7.266, 23.781], [1.77, 2.25, 17.854], [1.123, 8.251, 20.184], [8.026, 9.218, 15.842], [2.819, 9.753, 22.022], [6.407, 7.194, 19.567], [5.854, 5.197, 19.085], [8.065, 4.827, 23.854], [6.126, 1.315, 14.382], [4.561, 4.824, 23.856], [1.068, 8.636, 22.302], [6.313, 5.974, 23.42], [9.813, 4.493, 22.039], [4.368, 0.623, 19.536], [4.571, 10.062, 23.84], [9.818, 0.712, 23.428], [2.621, 1.595, 19.716], [6.313, 4.494, 22.044], [1.067, 4.827, 23.849], [8.068, 8.633, 22.306], [1.301, 6.938, 16.568], [1.064, 7.266, 23.774], [6.31, 7.221, 21.828], [7.95, 5.088, 16.724], [9.819, 7.418, 19.511], [6.322, 9.751, 22.025], [2.817, 7.226, 21.824], [1.694, 4.987, 16.894], [4.59, 3.125, 20.13], [8.062, 2.008, 23.811], [1.069, 10.064, 23.84], [1.067, 2.007, 23.801], [9.852, 1.947, 19.829], [4.569, 8.634, 22.304], [8.062, 7.267, 23.782], [7.749, 4.277, 18.541], [0.78, 5.966, 19.19], [8.131, 0.611, 20.285], [3.844, 6.944, 14.41], [9.809, 7.223, 21.825], [8.071, 10.063, 23.845], [9.872, 3.547, 18.244], [3.195, 5.184, 19.38], [9.614, 2.87, 13.331], [2.816, 5.974, 23.413], [6.936, 10.382, 18.21], [8.062, 3.38, 22.337], [0.98, 0.67, 20.014], [7.155, 0.352, 16.19], [9.814, 5.974, 23.415], [6.408, 7.584, 17.62], [7.863, 8.596, 20.101], [6.32, 0.712, 23.429], [2.821, 1.97, 21.848], [7.946, 7.145, 16.146], [9.817, 9.751, 22.023], [2.82, 0.712, 23.426], [8.19, 3.24, 20.262], [10.506, 1.57, 16.696], [0.678, 1.732, 13.687], [2.268, 7.97, 12.546], [2.058, 2.946, 12.756], [7.036, 5.506, 11.828], [1.068, 4.306, 18.54], [3.502, 8.635, 10.405], [1.471, 4.722, 11.122], [9.553, 9.08, 18.533], [8.526, 1.853, 15.927], [5.438, 5.854, 13.42], [6.305, 6.93, 15.074], [4.789, 2.658, 12.636], [2.884, 3.209, 16.026], [4.662, 7.956, 16.18], [0.546, 3.067, 15.468], [4.821, 9.629, 11.176], [4.565, 7.961, 20.058], [8.809, 3.855, 15.116], [5.801, 6.115, 9.604], [4.23, 3.653, 17.535], [8.471, 3.888, 11.862], [0.538, 0.464, 15.285], [9.046, 6.198, 14.542]]}, "run_times": ["melt and quench of 2 cells with the learned potential PET-MAD, 64 runs (165 atoms): 2,186 to 5,502 s each on 4 vCPUs (AMD EPYC, Intel Xeon).", "r²SCAN relaxation, 128 runs (165 atoms): 105 to 862 s each on 16 vCPUs (AMD EPYC, Intel Xeon).", "HSE06 single point, 4 runs (165 atoms): 472 to 562 s each on 16 vCPUs (AMD EPYC)."]}